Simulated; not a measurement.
{"formula": "Rh2IrZn5", "space_group": "I4/mmm", "property": "Mössbauer parameters", "of": {"nucleus": "193Ir"}, "method": {"name": "r²SCAN", "program": "dft", "known_error": "These runs use's own PAW data, which differ from the ground state's."}, "notes": ["Spin–orbit coupling is left out, which can move the gradients at and beside Ir. In our tests it moved some heavy elements' by next to nothing, and Bi's in Bi₂Se₃ by over half."], "values": {"sites": {"Ir": {"isomer_shift_mm_per_s": -0.94, "quadrupole_splitting_mm_per_s": 2.86, "Vzz_1e21_V_per_m2": 18.5, "asymmetry": 0, "Vzz_axis": "along c"}}}, "structure": {"cell": {"a": 6.004, "c": 5.949}, "sites": [["Rh", "4c", 0, 0.5, 0], ["Ir", "2a", 0, 0, 0], ["Zn", "2b", 0, 0, 0.5], ["Zn", "8f", 0.25, 0.25, 0.25]], "relaxed_in": "r²SCAN", "starting_structure": "a calculated one from the Alexandria database"}, "ground_state": {"method": "r²SCAN", "program": "dft", "energy_above_hull_meV_per_atom": 16, "magnetic_order": "none"}, "notes_on_the_results": {"notes": ["The parameters are for atoms at rest. Velocities are for the γ ray of 73 keV. The splitting has the sign of eQVzz, for the ground level's tabulated quadrupole moment Q of +751 mb (Stone, IAEA, INDC(NDS)-0833, 2021).", "By Löwdin's projections in the DFT code, Ir's d orbitals hold 8.54 electrons, and dxy + dx²−y² − (dxz + dyz)/2 − dz² is −0.03, with z along the axis of Vzz. These counts move charge from anions to cations, so they compare only between sites with like neighbours, and to about 0.03 electron. A positive imbalance makes Vzz more positive, but uneven p orbitals, which aren't counted, often outweigh it.", "The isomer shift is against Ir metal, from the density at the nucleus by a straight line that is fitted to the measured shifts of 7 sites. So few sites make the known error itself unsure, and five of them are complex ions, which we calculated in salts of our own choice."]}, "run_times": {"this_property": ["r²SCAN single point with electric field gradients (8 atoms, 16×16×16 k-mesh): 40 s on 4 vCPUs (Intel Xeon).", "r²SCAN single point with electric field gradients on a coarser k-mesh as a check (8 atoms, 12×12×12 k-mesh): 23 s on 4 vCPUs (Intel Xeon).", "r²SCAN single point (8 atoms, 768 k-points): 17 s on 4 vCPUs (Intel Xeon).", "Together these used 5.3 vCPU-minutes."]}}